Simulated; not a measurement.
{"formula": "TaSe2", "space_group": "P-6m2", "property": "phonon spectrum", "method": {"name": "harmonic phonons by finite displacements in r²SCAN+rVV10", "program": "The DFT code for the forces and phonopy 4.13 for the interpolation, with our own scripts for the force constants and sums", "known_error": "In our tests on crystals that r²SCAN makes magnetic metals, the highest optical frequency at Γ, without any longitudinal shift, was typically 4% from the measured one and at worst 19% (12 crystals), but it gave a stable ferromagnet (hcp Co) a large imaginary mode in two programs."}, "notes": ["The force constants are from frozen waves at 4 distinct wavevectors, on a superlattice that is at least 6 Å across. One 10.5 Å across wasn't run, since it might have passed our limits on one calculation's memory, time or number of runs. The softest waves were calculated again with more k-points.", "The electrons are smeared by 0.15 eV, which weakens any anomaly that comes from the Fermi surface.", "The sums over the modes are given whether or not the crystal survives to each temperature, and leave out anharmonicity, thermal expansion, the electrons' part and the spins' part.", "The k-points can move a metal's low modes far: in our tests a denser mesh raised one by half in one metal, and made a large imaginary one real in another.", "The spectrum is that of this magnetic state, and weak moments that the real metal lacks could hide an instability.", "An instability that the Fermi surface causes between the calculated wavevectors could be missed, as could a weak one to a uniform strain.", "The Debye temperature is that of a Debye spectrum with the same mean frequency, and can lie far from the usual one, which rests on the sound waves.", "The dispersion's lines are in the reciprocal axes of the conventional cell, and run from Γ up to the wave that doubles the primitive cell. A point with * is interpolated, which is least sure for the lowest branches, and can make a real mode imaginary. On a superlattice under 10 Å across, a low mode with * can be off by half or more, as one was in our test of HfVGe.", "The values leave out spin–orbit coupling.", "The remaining notes are on the crystal's structure and ground state.", "The magnetic orders were compared without spin–orbit coupling, which is strong on Ta, and can change which is lowest."], "caution": "Some of these results are doubtful; see the notes after them.", "structure": {"cell": {"a": 3.455, "c": 25.866}, "sites": [["Ta", "1a", 0, 0, 0], ["Ta", "1d", "1/3", "2/3", 0.5], ["Ta", "2g", 0, 0, 0.2491], ["Se", "2g", 0, 0, 0.4356], ["Se", "2h", "1/3", "2/3", 0.0644], ["Se", "2i", "2/3", "1/3", 0.1849], ["Se", "2i", "2/3", "1/3", 0.3136]], "relaxed_in": "r²SCAN+rVV10", "starting_structure": "a calculated one from the Materials Project"}, "values": {"has_imaginary_modes": false, "highest_frequency_cm-1": 268, "optical_frequencies_at_gamma_cm-1": [14, 14, 14, 14, 20, 20, 26, 27, 38, 136, 136, 137, 137, 137, 137, 138, 138, 204, 204, 205, 205, 205, 205, 205, 205, 232, 235, 236, 239, 258, 263, 263, 268], "frequencies_at_zone_boundary_cm-1": {"A": [7, 7, 8, 8, 14, 15, 18, 18, 19, 19, 35, 35, 136, 136, 137, 137, 138, 138, 138, 138, 204, 204, 205, 205, 205, 205, 206, 206, 233, 233, 237, 237, 259, 259, 266, 267], "M": [90, 92, 93, 93, 94, 94, 95, 96, 118, 120, 120, 122, 165, 166, 166, 167, 189, 190, 190, 190, 190, 190, 191, 191, 206, 207, 207, 207, 216, 216, 217, 218, 243, 244, 244, 245], "L": [91, 91, 93, 93, 94, 94, 95, 95, 118, 120, 120, 122, 165, 166, 167, 167, 189, 190, 190, 190, 190, 190, 191, 191, 206, 206, 207, 207, 216, 216, 217, 218, 243, 243, 244, 244]}, "dispersion_cm-1": {"(ζ, 0, 0)": {"ζ = 0": [0, 0, 0, 14, 14, 14, 14, 20, 20, 26, 27, 38, 136, 136, 137, 137, 137, 137, 138, 138, 204, 204, 205, 205, 205, 205, 205, 205, 232, 235, 236, 239, 258, 263, 263, 268], "ζ = 1/4*": [54, 56, 56, 58, 64, 66, 66, 67, 96, 98, 98, 99, 151, 152, 152, 153, 169, 171, 171, 172, 196, 197, 197, 197, 198, 198, 199, 199, 237, 239, 239, 240, 243, 243, 244, 244], "ζ = 1/2": [90, 92, 93, 93, 94, 94, 95, 96, 118, 120, 120, 122, 165, 166, 166, 167, 189, 190, 190, 190, 190, 190, 191, 191, 206, 207, 207, 207, 216, 216, 217, 218, 243, 244, 244, 245]}, "(ζ, ζ, 0)": {"ζ = 0": [0, 0, 0, 14, 14, 14, 14, 20, 20, 26, 27, 38, 136, 136, 137, 137, 137, 137, 138, 138, 204, 204, 205, 205, 205, 205, 205, 205, 232, 235, 236, 239, 258, 263, 263, 268], "ζ = 1/3*": [94, 95, 96, 97, 107, 109, 109, 110, 125, 125, 125, 127, 182, 183, 184, 184, 184, 185, 185, 186, 187, 187, 187, 188, 207, 207, 207, 207, 208, 208, 209, 209, 243, 243, 244, 244], "ζ = 1/2": [90, 92, 93, 93, 94, 94, 95, 96, 118, 120, 120, 122, 165, 166, 166, 167, 189, 190, 190, 190, 190, 190, 191, 191, 206, 207, 207, 207, 216, 216, 217, 218, 243, 244, 244, 245]}, "(0, 0, ζ)": {"ζ = 0": [0, 0, 0, 14, 14, 14, 14, 20, 20, 26, 27, 38, 136, 136, 137, 137, 137, 137, 138, 138, 204, 204, 205, 205, 205, 205, 205, 205, 232, 235, 236, 239, 258, 263, 263, 268], "ζ = 1/4*": [4, 4, 7, 11, 11, 17, 17, 20, 20, 21, 31, 37, 136, 136, 137, 137, 137, 137, 138, 138, 204, 204, 205, 205, 205, 205, 206, 206, 232, 234, 236, 238, 258, 261, 265, 267], "ζ = 1/2": [7, 7, 8, 8, 14, 15, 18, 18, 19, 19, 35, 35, 136, 136, 137, 137, 138, 138, 138, 138, 204, 204, 205, 205, 205, 205, 206, 206, 233, 233, 237, 237, 259, 259, 266, 267]}}, "density_of_states": {"bin_width_cm-1": 20, "percent_of_modes": [0, 2, 4, 5, 11, 10, 2, 5, 9, 20, 15, 6, 11, 0]}, "mean_frequency_cm-1": 163, "mean_frequency_by_element_cm-1": {"Ta": 135, "Se": 177}, "debye_temperature_of_the_mean_frequency_K": 313, "widest_gap_cm-1": 9, "branch_groups": [{"branches": 12, "range_cm-1": [0, 127], "kinetic_energy_percent": {"Ta": 64, "Se": 36}}, {"branches": 24, "range_cm-1": [136, 268], "kinetic_energy_percent": {"Se": 82, "Ta": 18}}], "zero_point_energy_meV_per_atom": 30.3, "vibrational_free_energy_meV_per_atom": {"50 K": 30, "100 K": 26, "200 K": 7, "298 K": -24, "600 K": -160, "1000 K": -399}, "vibrational_entropy_J_per_K_mol_atoms": {"50 K": 3.6, "100 K": 11.5, "200 K": 24.9, "298 K": 34.1, "600 K": 51.0, "1000 K": 63.6}, "isochoric_heat_capacity_J_per_K_mol_atoms": {"50 K": 7.0, "100 K": 15.9, "200 K": 22.0, "298 K": 23.5, "600 K": 24.6, "1000 K": 24.8}, "isochoric_specific_heat_at_298_K_J_per_g_K": 0.208, "mean_on_site_force_constant_N_per_m": {"Ta": 242, "Se": 158}, "rms_displacement_along_one_axis_at_298_K_Å": {"Ta": 0.077, "Se": 0.082}, "rms_displacement_along_one_axis_at_0_K_Å": {"Ta": 0.03, "Se": 0.038}, "rms_displacement_by_axis_at_298_K_Å": {"Ta": {"c": 0.088, "perpendicular to c": 0.071}, "Se": {"c": 0.083, "perpendicular to c": 0.081}}}, "measured": ["Measured on TaSe2 (1T, commensurate CDW (star-of-David), triclinic AC stacking, P-1): Debye temperature 206 K (single crystal, calorimetric, specific heat)."], "ground_state": {"method": "r²SCAN+rVV10", "program": "dft", "energy_above_hull_meV_per_atom": 0, "magnetic_order": "ferromagnetic", "kind_of_order_is_decided_in_this_method": false}, "notes_on_the_results": {"notes": ["The zone's boundary is listed only where a wave doubles the cell. The softest mode there has 53% of its kinetic energy on Ta and 47% on Se, and moves the atoms mostly perpendicular to c.", "The displacements are rough, since they rest on long waves that slide layers, chains or molecules past one another.", "The forces are those of its calculated ferromagnetic order at 0 K.", "The remaining notes are on the crystal's structure and ground state.", "The magnetic order is undecided, since the lowest states are too close to rank with confidence. DFT often gives a metal weak moments that the real one lacks, so this one's may not be real.", "Spin–orbit coupling takes the ground state's density of states at the Fermi level from 0.45 to 0.61 per eV per atom. So large a change may come from a sharp peak, and is then unreliable.", "Spin–orbit coupling takes the ground state's largest spin moment from 0.41 to 0.27 μB."]}, "run_times": {"this_property": ["r²SCAN+rVV10 single point, 50 runs (spin-polarised): from 32 s (12 atoms, 392 k-points) to 8.2 min (24 atoms, 196 k-points) on 16 vCPUs, summing to 2.9 h.", "r²SCAN+rVV10 single point, 2 runs (24 atoms, 600 k-points, spin-polarised): 4.0 to 4.2 min each on 32 vCPUs (AMD EPYC).", "phonopy, phonon spectrum and thermal properties from given force constants (12 atoms): 2 s on 4 vCPUs (Intel Xeon).", "phonopy, phonon density of states from given force constants (12 atoms): 1 s on 4 vCPUs (Intel Xeon).", "phonopy, phonon dispersion from given force constants (12 atoms): 2 s on 4 vCPUs (Intel Xeon).", "Together these used 51 vCPU-hours."]}}